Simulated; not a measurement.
{"material": "LuNiAl4", "space_group": "Cmcm (63)", "method": "Plane-wave PAW DFT in our DFT code, on a perfect, fully ordered crystal, which may really be disordered, or stable only at another pressure or temperature. The main method, r²SCAN, relaxed it at 0 K within its space group, and searched its primitive cell for a lower electronic or magnetic state. Its Fermi surface is in r²SCAN, PBEsol, LAK (the meta-GGA of Lebeda, Aschebrock and Kümmel), HSE06 and r²SCAN with spin–orbit coupling, all from that structure and any moments, with no further search. Spin–orbit coupling is left out unless it's named. The interpolated bands were cut into sheets at a row of energies, for a thermal mean at 295 K, and Chambers's formula was summed over the electrons' semiclassical orbits on them, without magnetic breakdown. Except in any section on phonons, the scattering isn't calculated. Every state is assumed to have either the same mean free path λ or the same relaxation time, whose size then cancels from the weak-field Hall coefficient. In r²SCAN, PBEsol, LAK, HSE06 and r²SCAN with spin–orbit coupling the sheets are the program's coarser ones, since the run with the usual ones failed. The Hall tensors for assumed scattering in r²SCAN, PBEsol, LAK, HSE06 and r²SCAN with spin–orbit coupling, at 295 K, and any bands' parts of them, come instead from further runs, in which our own code summed the weak-field limit of Chambers's formula over the sheets' triangles, with no orbits. Those sheets were cut at the usual accuracy, though in PBEsol and HSE06 without the program's optional refinement.", "definitions": "The Hall tensor R is that of E = (R B) × J, and is negative for electrons. Its mean is a third of its trace. The Hall density is 1/|eR|, from that mean, and counts the carriers only for a single round pocket. ρλ is the resistivity times an equal path, and its mean is that of the mean conductivity. The Hall mobility is the size of the mean R over the mean resistivity, so in an anisotropic metal it mixes directions. It's left out where the anisotropy is extreme, or puts it above the mobility for every choice of axes. The ballistic conductance is per area of the named plane. x lies along a, y in the plane of a and b, and z at right angles to both.", "tests": "Our tests, as shares of a Hall tensor's largest component (or of 0.5e-10 m³/C, if that is more), for assumed scattering: in the main method, finer meshes and sheets moved about 4,000 metals' tensors at 0 K by a median 0.3%, about one in 100 by over 10%, and the worst by 56%. Our own sum over the triangles stands in for the orbits where the usual sheets failed, where ρλ differs over tenfold between directions, or where the tensors at 0 and 295 K lie very far apart. In PBEsol, VASP with BoltzTraP2 repeated 131 cells of up to 8 atoms within a median 2.5% for equal paths and 5% for equal times, though a tenth were over about 20% off, and the worst 73%. The finer settings moved the mean transverse magnetoresistance at 100 T nm by a median 0.3% of itself and up to 20%, where it's over 0.001%. HSE06's k-mesh is twice as coarse as the others', and neither it nor the phonons' meshes were tested.", "lab_check": "Our Hall coefficients missed their lab check, which was fixed beforehand for equal paths. In 15 nonmagnetic compounds at room temperature, two of them silicides and none an aluminide, the main method's differed from the measured ones by a median 59%, with one sign wrong, and 5 of 14 elements' signs were wrong too. For equal times the compounds' differed by 57%, with no sign wrong. With the phonons' own scattering they differed by 39%, with no sign wrong, in the 14 that gave a value. Most of the measurements are of films or were read off figures, and three doubtful ones were left out. Other studies of three of our worst misses, which we looked for only afterwards, differ from those used by up to tenfold and lie nearer to ours, so these figures may overstate our errors up to twofold.", "doubts": ["Some of these results are doubtful; see the notes after them."], "with_the_phonons'_scattering": "Its phonons weren't calculated, so its stability is unchecked too.", "Hall_coefficient_at_295_K_for_assumed_scattering_1e-10_m3_C": {"r²SCAN": {"equal_mean_free_paths": {"field along a": 2.81, "field along b": 1.78, "field along c": 1.75, "mean": 2.11}, "equal_relaxation_times": {"field along a": 2.16, "field along b": 1.1, "field along c": 0.587, "mean": 1.28}}, "PBEsol": {"equal_mean_free_paths": {"field along a": 2.84, "field along b": 2.04, "field along c": 1.84, "mean": 2.24}, "equal_relaxation_times": {"field along a": 2.35, "field along b": 1.08, "field along c": 0.449, "mean": 1.29}}, "LAK": {"equal_mean_free_paths": {"field along a": 1.69, "field along b": 1.64, "field along c": 1.54, "mean": 1.62}, "equal_relaxation_times": {"field along a": 1.41, "field along b": 1.13, "field along c": 0.66, "mean": 1.07}}, "HSE06": {"equal_mean_free_paths": {"field along a": 2.3, "field along b": 1.64, "field along c": 1.71, "mean": 1.89}, "equal_relaxation_times": {"field along a": 1.56, "field along b": 1.12, "field along c": 0.614, "mean": 1.1}}, "r²SCAN with spin–orbit coupling": {"equal_mean_free_paths": {"field along a": 2.6, "field along b": 1.78, "field along c": 1.91, "mean": 2.1}, "equal_relaxation_times": {"field along a": 2.12, "field along b": 1.11, "field along c": 0.602, "mean": 1.28}}}, "its_mean_for_equal_paths": {"sign": "All 5 methods with a value have it positive, though they share that assumption.", "range_across_methods_1e-10_m3_C": 0.62, "as_percent_of_their_mean_size": 31.0}, "from_that_mean": {"r²SCAN": {"sign": "as of holes", "Hall_density_1e22_per_cm3": 2.95, "Hall_density_per_atom": 0.488, "Hall_mobility_for_each_nm_of_path_cm2_V_s": 1.29}, "PBEsol": {"sign": "as of holes", "Hall_density_1e22_per_cm3": 2.79, "Hall_density_per_atom": 0.46, "Hall_mobility_for_each_nm_of_path_cm2_V_s": 1.35}, "LAK": {"sign": "as of holes", "Hall_density_1e22_per_cm3": 3.84, "Hall_density_per_atom": 0.635, "Hall_mobility_for_each_nm_of_path_cm2_V_s": 0.998}, "HSE06": {"sign": "as of holes", "Hall_density_1e22_per_cm3": 3.31, "Hall_density_per_atom": 0.547, "Hall_mobility_for_each_nm_of_path_cm2_V_s": 1.14}, "r²SCAN with spin–orbit coupling": {"sign": "as of holes", "Hall_density_1e22_per_cm3": 2.98, "Hall_density_per_atom": 0.491, "Hall_mobility_for_each_nm_of_path_cm2_V_s": 1.26}}, "by_band_in_r²SCAN_for_equal_paths": {"about": "The bands near the Fermi level, upwards in energy, but for those with next to no part. Two that a screw axis sticks together on a face of the zone count as one.", "bands": [{"percent_of_the_conductivity": 32.6, "part_of_the_mean_Hall_coefficient_1e-10_m3_C": 1.67}, {"percent_of_the_conductivity": 67.4, "part_of_the_mean_Hall_coefficient_1e-10_m3_C": 0.47}, {"percent_of_the_conductivity": 0.0, "part_of_the_mean_Hall_coefficient_1e-10_m3_C": -0.027}]}, "magnetoresistance": {"about": "The rise of the resistivity in a field, in % and to no finer than 0.001, for equal paths. It depends only on the field times the path. A mean is over fields and currents along x, y and z. These values have no lab check.", "transverse_mean": {"r²SCAN": {"100 T nm": 2.5, "1000 T nm": 52.0}, "PBEsol": {"100 T nm": 2.7, "1000 T nm": 55.0}, "LAK": {"100 T nm": 2.3, "1000 T nm": 49.0}, "HSE06": {"100 T nm": 2.6, "1000 T nm": 52.0}, "r²SCAN with spin–orbit coupling": {"100 T nm": 2.7, "1000 T nm": 53.0}}, "longitudinal_mean": {"r²SCAN": {"100 T nm": 1.7, "1000 T nm": 26.0}, "PBEsol": {"100 T nm": 1.8, "1000 T nm": 28.0}, "LAK": {"100 T nm": 1.6, "1000 T nm": 25.0}, "HSE06": {"100 T nm": 1.8, "1000 T nm": 27.0}, "r²SCAN with spin–orbit coupling": {"100 T nm": 1.6, "1000 T nm": 25.0}}, "in_r²SCAN_at_100_T_nm": {"field along x": {"current along x": 0.77, "current along y": 3.4, "current along z": 2.0}, "field along y": {"current along x": 2.1, "current along y": 2.9, "current along z": 2.4}, "field along z": {"current along x": 1.3, "current along y": 3.8, "current along z": 1.3}}}, "Fermi_surface": {"r²SCAN": {"rho_lambda_1e-16_ohm_m2": {"along a": 11.7, "along b": 36.9, "along c": 14.2, "mean": 16.4}, "mean_speed_1e5_m_s": 6.76, "ballistic_conductance_1e15_S_m2": {"(001)": 0.498, "(100)": 0.554, "(010)": 0.288, "(110)": 0.541, "(101)": 0.55, "(011)": 0.467, "(111)": 0.54}}, "PBEsol": {"rho_lambda_1e-16_ohm_m2": {"along a": 11.8, "along b": 35.5, "along c": 14.6, "mean": 16.5}, "mean_speed_1e5_m_s": 6.31, "ballistic_conductance_1e15_S_m2": {"(001)": 0.489, "(100)": 0.553, "(010)": 0.292, "(110)": 0.54, "(101)": 0.546, "(011)": 0.46, "(111)": 0.536}}, "LAK": {"rho_lambda_1e-16_ohm_m2": {"along a": 11.8, "along b": 37.7, "along c": 13.7, "mean": 16.3}, "mean_speed_1e5_m_s": 6.93, "ballistic_conductance_1e15_S_m2": {"(001)": 0.511, "(100)": 0.556, "(010)": 0.287, "(110)": 0.542, "(101)": 0.554, "(011)": 0.479, "(111)": 0.544}}, "HSE06": {"rho_lambda_1e-16_ohm_m2": {"along a": 11.7, "along b": 36.4, "along c": 14.4, "mean": 16.5}, "mean_speed_1e5_m_s": 7.78, "ballistic_conductance_1e15_S_m2": {"(001)": 0.495, "(100)": 0.556, "(010)": 0.29, "(110)": 0.543, "(101)": 0.549, "(011)": 0.464, "(111)": 0.539}}, "r²SCAN with spin–orbit coupling": {"rho_lambda_1e-16_ohm_m2": {"along a": 11.8, "along b": 37.5, "along c": 14.4, "mean": 16.6}, "mean_speed_1e5_m_s": 6.71, "ballistic_conductance_1e15_S_m2": {"(001)": 0.492, "(100)": 0.55, "(010)": 0.284, "(110)": 0.537, "(101)": 0.545, "(011)": 0.461, "(111)": 0.535}}}, "at_0_K": {"Hall_coefficient_1e-10_m3_C": {"r²SCAN": {"equal_mean_free_paths": {"field along a": 2.33, "field along b": 2.55, "field along c": 2.11, "mean": 2.33}, "equal_relaxation_times": {"field along a": 1.87, "field along b": 0.873, "field along c": 0.339, "mean": 1.03}}}, "largest_change_of_a_component_with_finer_meshes_and_sheets_in_r²SCAN": {"equal_mean_free_paths": {"1e-10_m3_C": 0.035, "percent_of_the_largest_component": 1.4}, "equal_relaxation_times": {"1e-10_m3_C": 0.03, "percent_of_the_largest_component": 1.6}}}, "copper_calculated_likewise": {"Hall_coefficient_at_295_K_1e-10_m3_C": {"with_the_phonons'_scattering": {"r²SCAN": -0.399, "PBEsol": -0.389, "RPBE": -0.477}, "equal_mean_free_paths": {"r²SCAN": -0.357, "PBEsol": -0.358, "LAK": -0.35, "HSE06": -0.375}, "equal_relaxation_times": {"r²SCAN": -0.452, "PBEsol": -0.453, "LAK": -0.444, "HSE06": -0.472}}, "transverse_magnetoresistance_at_100_T_nm_percent": {"r²SCAN": 0.027, "PBEsol": 0.027, "LAK": 0.027, "HSE06": 0.028}}, "structure_in_r²SCAN": {"conventional_cell": {"lengths_A": [3.9936, 15.0838, 6.5799], "angles_deg": [90.0, 90.0, 90.0]}, "primitive_vectors_A": [[1.9968, -7.5419, 0.0], [1.9968, 7.5419, 0.0], [0.0, 0.0, 6.5799]], "fractional_sites": [["Lu", 0.6204, 0.3796, 0.25], ["Lu", 0.3796, 0.6204, 0.75], ["Ni", 0.2722, 0.7278, 0.25], ["Ni", 0.7278, 0.2722, 0.75], ["Al", 0.0, 0.0, 0.0], ["Al", 0.0, 0.0, 0.5], ["Al", 0.4249, 0.5751, 0.25], ["Al", 0.5751, 0.4249, 0.75], ["Al", 0.8123, 0.1877, 0.053], ["Al", 0.1877, 0.8123, 0.553], ["Al", 0.8123, 0.1877, 0.447], ["Al", 0.1877, 0.8123, 0.947]]}, "notes_on_the_results": {"doubts": ["In HSE06 the program warned of a possible lower state, with a gap or unpaired spins, though true metals can get that warning too. None was searched for.", "In r²SCAN its ρλ differs 3.1-fold between directions, so a polycrystal's Hall coefficient can lie far from this mean."]}, "run_times": ["r²SCAN relaxation of the crystal, with a search for lower electronic states, in our DFT code (12 atoms): 609 s on 32 vCPUs (Intel Xeon).", "r²SCAN Fermi sheets at 295 K, with their orbits in a magnetic field, in our DFT code, in which at least one calculation stopped for want of memory: 122 s on 16 vCPUs (AMD EPYC).", "r²SCAN Fermi sheets at 295 K, with their orbits in a magnetic field, in our DFT code (12 atoms): 94 s on 16 vCPUs (AMD EPYC 9755).", "r²SCAN Fermi sheets at 0 K, with their orbits in a magnetic field, in our DFT code, 2 runs (12 atoms): 74 to 125 s each on 16 vCPUs (AMD EPYC, AMD EPYC 9755).", "PBEsol Fermi sheets at 295 K, with their orbits in a magnetic field, in our DFT code, in which at least one calculation stopped for want of memory: 319 s on 16 vCPUs (Intel Xeon).", "PBEsol Fermi sheets at 295 K, with their orbits in a magnetic field, in our DFT code (12 atoms): 44 s on 16 vCPUs (AMD EPYC).", "LAK Fermi sheets at 295 K, with their orbits in a magnetic field, in our DFT code, in which at least one calculation stopped for want of memory: 385 s on 16 vCPUs (Intel Xeon).", "LAK Fermi sheets at 295 K, with their orbits in a magnetic field, in our DFT code (12 atoms): 68 s on 16 vCPUs (AMD EPYC).", "HSE06 Fermi sheets at 295 K, with their orbits in a magnetic field, in our DFT code, in which at least one calculation stopped for want of memory: 529 s on 16 vCPUs (Intel Xeon).", "HSE06 Fermi sheets at 295 K, with their orbits in a magnetic field, in our DFT code (12 atoms): 110 s on 16 vCPUs (AMD EPYC).", "r²SCAN with spin–orbit coupling Fermi sheets at 295 K, with their orbits in a magnetic field, in our DFT code, in which at least one calculation stopped for want of memory: 952 s on 16 vCPUs (AMD EPYC 9755).", "r²SCAN with spin–orbit coupling Fermi sheets at 295 K, with their orbits in a magnetic field, in our DFT code (12 atoms): 167 s on 16 vCPUs (AMD EPYC).", "r²SCAN Fermi sheets at 295 K, for the sum over their triangles, in our DFT code (12 atoms): 703 s on 16 vCPUs (Intel Xeon).", "PBEsol Fermi sheets at 295 K, for the sum over their triangles, in our DFT code (12 atoms): 77 s on 16 vCPUs (Intel Xeon).", "LAK Fermi sheets at 295 K, for the sum over their triangles, in our DFT code, 2 runs (12 atoms): 75 to 608 s each on 16 vCPUs (Intel Xeon).", "HSE06 Fermi sheets at 295 K, for the sum over their triangles, in our DFT code (12 atoms): 321 s on 16 vCPUs (Intel Xeon).", "r²SCAN with spin–orbit coupling Fermi sheets at 295 K, for the sum over their triangles, in our DFT code, 2 runs (12 atoms): 164 to 2,516 s each on 16 vCPUs (AMD EPYC, Intel Xeon)."]}